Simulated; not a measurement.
{"formula": "CsTlNpSe3", "space_group": "P2_1/m", "property": "refractive index and optical absorption", "method": {"name": "r²SCAN+rVV10 by independent particles, moved to HSE06's gap, without excitons, local fields, phonons or spin–orbit coupling", "program": "dft", "known_error": "We have no test on magnets, and in our tests on 54 other crystals with direct gaps over 1.2 eV, it missed the refractive index measured below the gap by 3% on average."}, "notes": ["In a magnet one shift for all transitions is crude, and those within an ion's own shell, which colour many such crystals, are missing. With Tl and Np, spin–orbit coupling could lower the edge by anything from almost nothing to about 1.2 eV, and no value from this spectrum is corrected for that. If p, d or f levels of Tl and Np form a band edge, spin–orbit coupling mixes them, which can brighten a weak or forbidden transition, though not one that parity forbids. r²SCAN+rVV10 misplaces the f levels of Np, so the transitions from or to them are unreliable.", "Spin–orbit coupling, which is left out, splits a partly filled f shell, and may change the gap and this spectrum markedly.", "The onsets share the error of HSE06's gap. We have no test on such magnets, and in our tests on four magnetic dioxides of actinides HSE06 missed the measured gap by 0.3 eV on average.", "The remaining notes are on the crystal's structure and ground state.", "A partly filled 5f shell has several states in r²SCAN, and a calculation can end in one that is up to 0.1 eV per atom above the lowest, with another gap and another ranking of the magnetic orders.", "The ground state's moments on neptunium are the spins alone, without the orbital moments that spin–orbit coupling brings. The real moments on neptunium, and their order, may be quite different, or they may vanish.", "r²SCAN puts the filled 5f levels of neptunium too high and the empty ones too low, so the real gap may be much wider than r²SCAN's.", "r²SCAN+rVV10 can choose the wrong magnetic order, or give one to a crystal that really has none."], "caution": "The crystal's structure or ground state is in some doubt; see the notes after the results.", "values": {"refractive_index_at_long_wavelengths": 2.53, "electronic_permittivity": 6.41, "refractive_index_at_589_nm": 3.1, "refractive_index_at_589_nm_by_polarisation": {"at 16° from a": 2.74, "along b": 3.2, "at 23° from c": 3.32}, "birefringence_at_long_wavelengths": 0.228, "birefringence_at_589_nm": 0.582, "abbe_number": null, "onset_of_direct_absorption_at_1_per_μm_eV": 1.94, "onset_above_band_gap_eV": 0.22, "onset_of_direct_absorption_at_10_per_μm_eV": 2.14, "direct_absorption_at_589_nm_per_μm": 7.2, "efficiency_of_an_ideal_solar_cell_0.5_μm_thick_by_direct_absorption_percent": 20.7}, "structure": {"cell": {"a": 8.942, "b": 4.282, "c": 10.433, "beta": 97.1}, "sites": [["Cs", "2e", 0.0899, 0.25, 0.1854], ["Tl", "2e", 0.752, 0.25, 0.5054], ["Np", "2e", 0.4134, 0.25, 0.8276], ["Se", "2e", 0.1489, 0.25, 0.6701], ["Se", "2e", 0.4758, 0.25, 0.3107], ["Se", "2e", 0.6859, 0.25, 0.0121]], "relaxed_in": "r²SCAN+rVV10", "starting_structure": "a calculated one from the Alexandria database"}, "ground_state": {"method": "r²SCAN+rVV10", "program": "dft", "energy_above_hull_meV_per_atom": 0, "magnetic_order": "antiferromagnetic", "kind_of_order_is_decided_in_this_method": false}, "notes_on_the_results": {"notes": ["Every transition is moved up by 0.82 eV, which makes the least direct gap 1.91 eV, as in HSE06. The band gap in HSE06 is 1.71 eV, and without phonons nothing is absorbed between the two.", "The transition across r²SCAN+rVV10's least direct gap is forbidden or nearly so: its Kane energy 2|p|²/m is under 0.01 eV. The first transition at that point whose mean Kane energy is 1 eV or more lies 2.07 eV higher.", "The polarisations' onsets lie close together: their spread, from where one reaches 1 per μm to where all do, is 0.08 eV.", "Up to 9 eV, the mean ε₂, smoothed by 0.1 eV, has peaks of 2.7 at 2.3 eV and 9.6 at 6.1 eV.", "Light of 589 nm lies above the direct gap, so the index there is the real part of a complex one, which we haven't tested and which can change fast with the wavelength. The mean index doesn't rise from 656 nm to 486, where it is 2.90 and 2.65, so it has no Abbe number.", "Sunlight (AM1.5G) offers 22.1 mA/cm² above the band gap of 1.71 eV, of which a film 500 nm thick on a mirror, with no reflection at its front, absorbs 16.0 by direct transitions. With only the radiative loss of a perfect absorber with that gap, a film's efficiency would be 20.7%.", "The remaining notes are on the crystal's structure and ground state.", "The magnetic order is undecided, since the lowest states are too close to rank with confidence.", "The gap depends on the order: in r²SCAN+rVV10 and on the same k-points, another state, with a net moment of 0.8 μB per formula unit, has a gap that is 0.08 eV narrower."]}, "run_times": {"this_property": ["HSE06 single point with band energies, 2 runs (24 atoms, 15 k-points, bands at 12 k-points, spin-polarised): 25 to 52 min each on 32 vCPUs (Intel Xeon).", "PBEsol+U single point, 2 runs (24 atoms, 6 k-points, spin-polarised): 2.1 to 8.9 min each on 4 vCPUs (Intel Xeon).", "PBEsol+U search for the lowest filling of the orbitals (24 atoms, 6 k-points, spin-polarised, light settings): 21 min on 4 vCPUs (Intel Xeon).", "r²SCAN+rVV10 single point with independent-particle optics (24 atoms, 64 k-points, 184 empty bands, k·p interpolation between the k-points, spin-polarised): 69 min on 32 vCPUs (Intel Xeon).", "r²SCAN+rVV10 single point with independent-particle optics (24 atoms, 64 k-points, 1 k-point for the optics, 87 empty bands, spin-polarised): 24 min on 16 vCPUs (Intel Xeon).", "Together these used 86 vCPU-hours."]}}